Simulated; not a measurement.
{"formula": "Ba2Mg(BO3)2", "space_group": "R-3m", "property": "effective masses", "method": {"name": "r²SCAN without spin–orbit coupling or phonons, as the bare bands' conductivity masses, averaged over each edge's carriers at 300 K", "program": "The DFT code and BoltzTraP2 26.3.1", "known_error": "In our tests against HSE06 with spin–orbit coupling, r²SCAN's mean masses were 8% off for the electrons of 12 semiconductors and 13% off for the holes of nine, which were mostly too light."}, "notes": ["A carrier's mass is the harmonic mean over directions.", "The distance to the next band is the least at one k-point, among the states within 0.1 eV of the edge.", "Coordinates of k are in the reciprocal axes of the conventional cell.", "The remaining notes are on the crystal's structure and ground state.", "The gap in r²SCAN is typically 20 to 30% too narrow, by our tests."], "caution": "Some of these results are doubtful; see the notes after them.", "values": {"electron_mass_mₑ": 1.0, "electron_masses_by_direction_mₑ": {"in the ab plane": 1.4, "along c": 0.63}, "electron_density_of_states_mass_mₑ": 2.9, "effective_density_of_conduction_states_at_300_K_per_cm3": 1.3e+20, "conduction_bottom_at": "near k = (0.14, 0.02, 0.01)", "distance_to_the_next_conduction_band_eV": 0.01, "hole_mass_mₑ": 1.6, "hole_masses_by_direction_mₑ": {"in the ab plane": 1.1, "along c": 7.0}, "hole_density_of_states_mass_mₑ": 1.9, "effective_density_of_valence_states_at_300_K_per_cm3": 6.5e+19, "valence_top_at": "Γ", "distance_to_the_next_valence_band_eV": 0.21}, "structure": {"cell": {"a": 5.352, "c": 16.565}, "sites": [["Ba", "6c", 0, 0, 0.2238], ["Mg", "3a", 0, 0, 0], ["B", "6c", 0, 0, 0.4101], ["O", "18h", 0.1495, 0.8505, 0.5908]], "relaxed_in": "r²SCAN", "starting_structure": "a measured one from the Crystallography Open Database"}, "ground_state": {"method": "r²SCAN", "program": "dft", "energy_above_hull_meV_per_atom": 0, "magnetic_order": "none"}, "notes_on_the_results": {"notes": ["HSE06 puts the conduction bottom at Γ, so the electrons' masses may differ from these."]}, "run_times": {"this_property": ["r²SCAN single point with band energies, 3 runs (11 atoms, 108 k-points): from 4 s (bands at 1 k-point) to 8 s (bands at 42 k-points) on 4 vCPUs, summing to 18 s.", "r²SCAN single point with band energies, 4 runs (11 atoms, 108 k-points): from 5 s (bands at 239 k-points) to 9 s (bands at 320 k-points) on 16 vCPUs (AMD EPYC), summing to 28 s.", "BoltzTraP2, band interpolation and Boltzmann transport (11 atoms, 7 bands, 511 irreducible k-points): 24 s on 4 vCPUs (Intel Xeon).", "Together these used 10 vCPU-minutes."]}}